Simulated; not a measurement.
{"step": "cyclo[C(CH2CH3)(SiCl)CHCHCHCH]* → (EtCp)* + SiCl*", "abbreviations": {"EtCp": "ethylcyclopentadienyl, C7H9"}, "face": "δ-Ni₂Si(100)", "about": "Part of a network of reactions for the thermal atomic layer deposition of Ni2Si on itself. The slab was cut from the crystal at rev-vdW-DF2's lattice (a = 5.016, b = 3.715, c = 7.040 Å), and is 6.9 Å thick, with its lowest 44% of atoms held and Ni outermost. In rev-vdW-DF2 it had the lowest surface energy, by only 1 to 3%, of 57 endings of 9 low-index faces that aren't polar, each in its smallest cell, at chemical potentials midway between those of the film's equilibria with its two neighbouring solids. In rev-vdW-DF2's tests of this slab with Cl, CO and an adatom, a finer k-mesh than the energies' moved an energy of adsorption by up to 0.007 eV (0.5%), a wider cell (where the site was the same) by 0.009 eV (0.7%), and more held layers by 0.07 eV (5.0%), where the percentages are of those energies' mean size. The film is taken to be this form of the crystal, though it may grow in another, or be amorphous.", "method": "Plane-wave PAW DFT in our DFT code. rev-vdW-DF2 made the structures and vibrations, from starts that learned potentials proposed, and r²SCAN+rVV10, optB88-vdW and RPBE are single points on those structures. optB88-vdW is close kin to rev-vdW-DF2, so their agreement shows little, and RPBE has no dispersion, so it binds large fragments too weakly. A star marks what is adsorbed. Each fragment is alone in its cell on a clean face, where a film that grows is crowded and rough. Energies are electronic, with no zero-point energy unless they say so. The slab is Ni48Si24, with its lowest 32 atoms held, in a cell of 1.05 nm² by 25 Å, with a dipole correction. Its k-mesh is 2×2 shifted for structures and 3×3 for energies, which are extrapolated from a Gaussian smearing of 0.2 eV. Each energy had a search for lower electronic states. rev-vdW-DF2's also tested for a magnet, and the other methods have spin only where it found one. Wavenumbers are with the slab held still, so by the reduced mass the stretch of a bond to one of its atoms is too low, by up to about half where that atom is much the lighter. Reactants and products are each at their lowest found, and apart, from runs that aren't among those timed here. Atoms count as bonded within 1.22 times the sum of their covalent radii plus 0.1 Å, and hollows of different stacking aren't told apart.", "search": "The learned potential PET-MAD began 18 scans and 40 guesses with the bonds half made, and refined the lowest, which it also tried at 24 other places. Another learned potential climbed from 32 copies of the lowest tops. DFT tried 2 of the lowest paths, and a lower one may exist. Moves between sites and conformers are taken to be faster than the step. One calculator jumped between all these structures, which is the likely cause of any warning on its trajectory's energy.", "known_errors": ["Against 15 barriers of small molecules on Ru, Rh, Ir and NiAl, derived from measurements (three are those of functionals that match molecular beams, one of them RPBE), the mean absolute error was 0.41 eV (46% of the mean size) in rev-vdW-DF2, 0.50 (55%) in r²SCAN+rVV10, 0.35 (39%) in optB88-vdW and 0.16 (18%) in RPBE. On average rev-vdW-DF2 put the 7 from the gas 0.56 eV (77%) too low, the 5 splittings on the surface 0.29 eV (31%) too low and the 3 recombinations 0.28 eV (22%) too high. In rev-vdW-DF2, 29 differences between them of over 0.2 eV (0.87 on average) were 58% off, and 86% had the right sign. So rev-vdW-DF2 missed our pass mark (0.2 eV and 25%, with differences under 50% off and 85% right in sign). RPBE met it. Trends between faces are barely tested. No measured case had a halogen, a precursor or a large ligand, or was on Mo or a silicide.", "A random 162 steps were searched again on PET-MAD alone, about three times as hard and from another seed. In rev-vdW-DF2 its top was over 0.1 eV lower (about 14% of a typical barrier) in 24, and that much higher in 11. Only 10 of the lower ones were converged saddles that lead to the products, and those were at most 0.5 eV lower.", "As a test of the program alone, VASP made r²SCAN+rVV10 single points on the same structures for 1099 steps of smaller fragments without spin. Its barriers differed from our DFT code's by a mean 0.004 eV (0.6% of their mean size), and by at most 0.03."], "outcome": "The top is a saddle that was converged on DFT's forces, with a negative curvature along its mode. DFT relaxations from its two sides gave the structures before and after it. Those could stop at 0.05 eV/Å, so either may be a shelf and no true minimum.", "top_above_the_reactants_eV": {"r²SCAN+rVV10": 0.94, "optB88-vdW": 1.03, "RPBE": 1.01}, "reaction_energy_eV": {"rev-vdW-DF2": -0.23, "r²SCAN+rVV10": -0.19, "optB88-vdW": -0.25, "RPBE": -0.5, "range": "0.31 eV, 106% of their mean size (0.06 eV without RPBE)", "signs": "agree"}, "rates": {"about": "By transition-state theory, at kT/h over the highest in free energy of the top and the two sides, with no tunnelling, diffusion or count of equivalent paths. Where two fragments meet, a constant is per site, and is to be multiplied by both coverages. The adsorbate's atoms vibrate harmonically on a rigid slab, with imaginary modes and those under 50 cm⁻¹ raised to that, which understates the entropy of what is loosely bound.", "°C": [200, 300, 400], "forward": {"rev-vdW-DF2_zero_point_change_to_the_top_eV": -0.12, "rev-vdW-DF2_prefactor_over_the_top_at_300_°C_per_s": "8.5e+12", "log10_rate_constant_per_s": {"rev-vdW-DF2": [4.5, 6.1, 7.1], "r²SCAN+rVV10": [4.2, 5.7, 6.8], "optB88-vdW": [3.2, 4.9, 6.2], "RPBE": [3.4, 5.1, 6.3], "range": [1.3, 1.2, 0.9], "range_without_RPBE": [1.3, 1.2, 0.9]}}, "backward": {"rev-vdW-DF2_zero_point_change_to_the_top_eV": -0.09, "rev-vdW-DF2_prefactor_over_the_top_at_300_°C_per_s": "6.9e+11", "log10_rate_constant_per_s": {"rev-vdW-DF2": [0.7, 2.6, 4.0], "r²SCAN+rVV10": [0.7, 2.7, 4.0], "optB88-vdW": [-0.9, 1.4, 2.9], "RPBE": [-3.3, -0.6, 1.2], "range": [4.0, 3.3, 2.8], "range_without_RPBE": [1.6, 1.3, 1.1]}}}, "in_rev-vdW-DF2": {"apart": {"cyclo[C(CH2CH3)(SiCl)CHCHCHCH]*": "Si to 2 Ni and 1 Si; C to 1 Ni (×4)", "(EtCp)*": "C to 1 Ni (×4)", "SiCl*": "Si to 4 Ni and 1 Si"}, "along_the_path": {"before": {"eV_against_the_top_on_the_structures_mesh": -0.81, "parting_C8–Si9_Å": 1.98, "bonded": "Si to 3 Ni and 2 Si; Cl to 1 Ni; C to 1 Ni (×4)"}, "top": {"eV_against_the_top_on_the_structures_mesh": 0.0, "parting_C8–Si9_Å": 3.03, "bonded": "Si to 3 Ni and 2 Si; Cl to 1 Ni; C to 1 Ni (×2); C to 2 Ni (×2)"}, "after": {"eV_against_the_top_on_the_structures_mesh": -0.73, "parting_C8–Si9_Å": 5.67, "bonded": "Si to 4 Ni and 1 Si; Cl to 1 Ni; C to 1 Ni (×4)"}}, "at_the_top": {"bonds_to_the_slab_Å": {"Si9–Ni(s)": [2.21, 2.31, 2.42], "Si9–Si(s)": [2.78, 2.92], "Cl10–Ni(s)": [2.32], "C11–Ni(s)": [2.14], "C13–Ni(s)": [2.13, 2.16], "C15–Ni(s)": [2.14, 2.15], "C17–Ni(s)": [2.15]}, "own_bonds_Å": {"C1–C5": 1.53, "C5–C8": 1.52, "Si9–Cl10": 2.3, "C8–C11": 1.45, "C11–C13": 1.46, "C13–C15": 1.51, "C8–C17": 1.44, "C15–C17": 1.46}, "bader_charge_e": -0.37, "bader_charges_e": {"C1": 0.03, "C5": 0.06, "C8": -0.05, "Si9": 0.73, "Cl10": -0.61, "C11": -0.11, "C13": -0.23, "C15": -0.23, "C17": -0.11}, "work_function_eV": {"clean": 4.95, "with_it": 4.3}, "d_band_centre_of_the_bonded_atoms_when_clean_eV": -1.5, "largest_move_of_a_slab_atom_Å": 0.5, "wavenumbers_cm-1": "126i 58 67 87 101 134 147 170 198 211 241 243 263 296 333 346 432 555 565 621 734 757 784 792 848 869 911 934 950 972 1012 1037 1050 1127 1147 1176 1233 1251 1269 1330 1364 1371 1433 1441 1451 2569 2578 2868 2932 2974 2997 3015 3068 3086", "structure_Å": "C1 0.00 0.00 3.98; H2 0.45 0.29 4.94; H3 -1.09 0.04 4.09; H4 0.29 0.76 3.23; C5 0.47 -1.40 3.57; H6 0.14 -2.11 4.36; H7 1.57 -1.45 3.58; C8 -0.08 -1.95 2.27; Si9 1.80 0.08 1.04; Cl10 3.65 -0.28 2.35; C11 0.28 -3.28 1.84; H12 1.11 -3.82 2.31; C13 -0.90 -3.95 1.32; H14 -1.16 -4.97 1.75; C15 -2.01 -2.92 1.31; H16 -3.01 -3.24 1.74; C17 -1.43 -1.69 1.84; H18 -2.04 -0.89 2.27; Ni(s) 1.70 -0.15 -1.36; Si(s) 3.28 1.56 -0.79; Si(s) -0.54 0.30 -0.69; Ni(s) 1.04 1.88 0.01; Ni(s) 3.75 -0.67 0.07; Ni(s) 0.58 -3.82 -0.20; Ni(s) -1.12 -5.67 0.03; Ni(s) -1.95 -1.43 -0.23; Ni(s) -3.70 -3.24 0.01"}}, "run_times": ["a search for a fragment's poses with the learned potential PET-MAD (90 atoms): 1,224 s on 16 vCPUs (Intel Xeon).", "a search for a step's saddles with the learned potential PET-MAD (90 atoms): 1,843 s on 16 vCPUs (AMD EPYC).", "rev-vdW-DF2 search for a saddle and its ends in our DFT code, with the learned potential PET-MAD choosing the steps, 3 runs (90 atoms): 488 to 2,823 s each on 16 vCPUs (AMD EPYC, Intel Xeon).", "rev-vdW-DF2 relaxation of a slab in our DFT code (72 atoms): 23 s on 16 vCPUs (AMD EPYC).", "rev-vdW-DF2 single point on a slab in our DFT code, with a search for lower electronic states, 3 runs (72 to 90 atoms): 17 to 438 s each on 16 vCPUs (AMD EPYC, Intel Xeon).", "r²SCAN+rVV10 single point on a slab in our DFT code, with a search for lower electronic states, 2 runs (72 to 90 atoms): 100 to 177 s each on 16 vCPUs (AMD EPYC).", "optB88-vdW single point on a slab in our DFT code, with a search for lower electronic states, 2 runs (72 to 90 atoms): 37 to 57 s each on 16 vCPUs (AMD EPYC).", "RPBE single point on a slab in our DFT code, with a search for lower electronic states, 2 runs (72 to 90 atoms): 30 to 96 s each on 16 vCPUs (AMD EPYC, Intel Xeon).", "searches for saddles and their ends with a learned potential, and not DFT (90 atoms): 51 s on one shared H100.", "rev-vdW-DF2 relaxation of a held top in our DFT code, with the learned potential PET-MAD choosing the steps (90 atoms): 123 s on 16 vCPUs (Intel Xeon).", "rev-vdW-DF2 force constants of an adsorbate by finite differences in our DFT code, 3 runs (90 atoms): 527 to 1,433 s each on 16 vCPUs (AMD EPYC, Intel Xeon)."]}